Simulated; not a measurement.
{"formula": "ScNiBi", "space_group": "F-43m", "property": "point defect", "of": {"defect": "O on Bi's site"}, "method": {"name": "r²SCAN supercell at one k-point, searched from several starting structures in PBEsol, corrected for its size, and set against HSE06's band edges", "program": "VASP 6.6.1, with our DFT code for the band edges and the permittivity, and pydefect 0.10.1 for the correction", "known_error": "Twenty donors' levels were 0.15 eV from measured ones on average, but the seven deeper than 0.1 eV were 0.4 off and the worst 1.4; formation energies were 0.5 eV off for Schottky and Frenkel pairs, nearly all in halides, and a like calculation of neutral oxygen vacancies was 0.8 eV off."}, "notes": ["O₂ is taken as no richer than at 1000 K and 1 bar, and all else is at 0 K.", "Only the nearest neighbours are listed, so longer bonds may be left out.", "The remaining notes are on the crystal's structure and ground state.", "Without spin–orbit coupling, the gap in r²SCAN of a compound of Pb, Bi or Po can be far wider than the real one, as it is in PbTe and Bi₂Te₃."], "caution": "Some of these results are doubtful; see the notes after them.", "values": {"host_band_gap_eV": 0.26, "stable_charges": [-1, -2, -3], "further_charges_may_be_stable": true, "transition_levels": [{"charges": "-1/-2", "above_valence_band_eV": null, "below_conduction_band_eV": null}, {"charges": "-2/-3", "above_valence_band_eV": 0.18, "below_conduction_band_eV": 0.08}], "formation_energy_with_fermi_level_at_valence_band_top_eV": {"-1": null, "-2": 4.92, "-3": 5.1}, "formation_energy_with_fermi_level_in_mid_gap_eV": 4.66, "growth_for_these_energies": {"favours_the_defect": "most", "chemical_potentials_from_elements_at_0_K_eV": {"O": -5.44, "Bi": -0.59}, "in_equilibrium_with": ["solid ScNi₃ (structure by analogy)", "solid Sc₂O₃ from the Materials Project"]}, "unpaired_electrons": {"-2": 1, "-3": 0}}, "structure": {"cell": {"a": 6.21}, "sites": [["Sc", "4a", 0, 0, 0], ["Ni", "4c", 0.25, 0.25, 0.25], ["Bi", "4b", 0.5, 0.5, 0.5]], "relaxed_in": "r²SCAN", "starting_structure": "a calculated one from the Materials Project"}, "ground_state": {"method": "r²SCAN", "program": "our DFT code", "energy_above_hull_meV_per_atom": 0, "magnetic_order": "none"}, "notes_on_the_results": {"notes": ["Charges from +1 to −3 were calculated, in a supercell of 48 atoms whose images lie 10.8 Å apart. There, at one mean-value k-point, away from Γ, VASP relaxed 21 defect structures with PBEsol, and then, with r²SCAN, the best at each charge that the defect held. A relaxation stops, often at its first step in the second functional, once it is predicted to gain under 4 meV more in the first or 8 meV in the second, and that gain is counted. One that runs out of steps may have up to 50 meV left. The size correction (after Kumagai and Oba) uses a static permittivity of 24.", "Aligned by the mean electrostatic potential, HSE06's valence-band top lies 0.02 eV below r²SCAN's, and its conduction-band bottom level with r²SCAN's, whose gap is 0.24 eV with the supercell's settings. These values leave out spin–orbit coupling, which narrows the ground state's gap by 0.05 eV. Unless it is said below, a deep level stays put while those edges move, so its depth changes by that edge's shift.", "The level (−1/−2) isn't given: a further hole may well be held like the one before it, but this method can't show how deeply. It isn't known whether the defect can turn positive.", "At a charge of −2, with one unpaired electron, it has 3 Sc at 1.93 to 2.13 Å and 1 Ni at 1.98 Å, where Bi had 4 Ni at 2.69 Å and 6 Sc at 3.10 Å (of which 3 Sc are now 3.42 to 4.31 Å away and 3 Ni are now 3.18 to 3.79 Å away), and lies 1.4 Å off the site, and one Sc atom has moved 2.1 Å towards the defect's site. At a charge of −3, it has 3 Sc at 1.91 to 2.15 Å and 1 Ni at 1.97 Å, where Bi had 4 Ni at 2.69 Å and 6 Sc at 3.10 Å (of which 3 Sc are now 3.33 to 4.25 Å away and 3 Ni are now 3.19 to 3.76 Å away), and lies 1.4 Å off the site, and one Sc atom has moved 2.1 Å towards the defect's site.", "At a charge of −1 it or the atoms near it can rearrange, but the best such structure that was found misses being stable by 0.06 eV where it comes nearest: it has 3 Sc at 1.96 to 2.13 Å and 1 Ni at 2.00 Å, where Bi had 4 Ni at 2.69 Å and 6 Sc at 3.10 Å (of which 3 Sc are now 3.58 to 4.31 Å away and 3 Ni are now 3.17 to 3.99 Å away), and lies 1.4 Å off the site, and one Sc atom has moved 1.5 Å towards the defect's site.", "That near the conduction-band bottom, and at so high a charge, (−2/−3) may not lie in the gap at all, given the error of the correction for the cell's size.", "These further numbers aren't settled. By r²SCAN's own states, at −1, −2 and −3, (−1/−2) lies 0.00 eV inside the valence band.", "By a count of its electrons it could be a donor, but no run at a positive charge gave a state that is counted. r²SCAN's valence band lies above HSE06's, and may cover a donor level. So any level near that band may be wrong, and a positive charge may be stable. Whether a charge more positive than −1 is stable isn't known, since that turns on an energy that this method can't give.", "These numbers aren't settled, and are only for information. With the Fermi level at the valence-band top, the formation energy came out at 4.85 eV or less at a charge of 0 and 4.86 eV or less at −1. A bound isn't a run's energy, but that of the next charge with a weakly bound carrier added."]}, "run_times": {"this_property": ["Our DFT code, r²SCAN single point (3 atoms, 6×6×6 k-mesh): 5 s on 4 vCPUs (AMD EPYC).", "Our DFT code, HSE06 single point with band energies (3 atoms, 6×6×6 k-mesh, bands at 1 k-point): 13 s on 16 vCPUs (AMD EPYC).", "Our DFT code, r²SCAN single point with band energies (3 atoms, 7×7×7 k-mesh, bands at 4 k-points): 6 s on 4 vCPUs (AMD EPYC).", "Our DFT code, r²SCAN DFPT Γ-point phonons, permittivity and Born charges with their ground state (3 atoms, 7×7×7 k-mesh, further k-points of its own for the field's response): 20 s on 4 vCPUs (AMD EPYC).", "pydefect, finite-size charge corrections, 23 runs: 2 to 3 s each on 4 vCPUs, summing to 49 s.", "Its runs, timed or not, include those on the perfect crystal, and any on an element, but not those behind its hull of competing phases."]}}